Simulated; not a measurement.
{"formula": "Zr2NbGe", "space_group": "P4/mmm", "property": "relaxed structure and formation energy", "method": {"name": "r²SCAN", "program": "dft", "known_error": "On alloys and other crystals with few anions or none in our tests, it missed measured formation enthalpies by 0.05 eV per atom and volumes by 1.5% on average. Its competing phases and elements may have used any of our builds. Put on one zero, their energies agreed within 0.13 meV per atom in nine of ten, but about one magnetic run in fifty ended in another state."}, "notes": ["The hull is built from a list of measured and predicted phases of these elements, in the same method. Most of those were relaxed by a learned potential and then loosely by DFT, which in a few left the potential's cell as it was.", "In our tests the cohesive energies of 22 transition metals missed by 0.4 eV per atom on average, and a compound carries its elements' errors in proportion.", "The states at the Fermi level are averaged over about 0.1 eV.", "The formation energy is relative to ω-Zr (lower in r²SCAN than its usual form), bcc Nb and diamond Ge.", "Our list of phases has no other structure of this formula, so none was compared."], "values": {"formation_energy_eV_per_atom": -0.406, "energy_above_hull_meV_per_atom": 199, "cohesive_energy_eV_per_atom": 5.83, "band_gap_eV": 0.0, "states_at_fermi_level_per_eV_per_atom": 0.83, "unenhanced_sommerfeld_coefficient_mJ_per_K2_per_mol_of_atoms": 1.96, "density_g_per_cm3": 7.46, "volume_Å3_per_atom": 19.36, "magnetic_order": "none", "dimensions_of_bonding": 3, "is_polar": false, "nearest_neighbours_Å": {"Zr–Ge": 2.91, "Zr–Nb": 2.98}, "neighbours": {"Zr": "4 Ge at 2.91 Å, 6 Zr (1 at 2.95, 1 at 3.21 and 4 at 3.55 Å) and 4 Nb at 2.98 Å", "Nb": "8 Zr at 2.98 Å, 2 Ge at 3.08 Å and 4 Nb at 3.55 Å", "Ge": "8 Zr at 2.91 Å and 2 Nb at 3.08 Å"}, "shortest_distances_of_other_pairs_Å": {"Ge–Ge": 3.55}, "lowest_mixture_of_other_formulas": [{"formula": "Zr2Ge", "space_group": "I4/mcm", "share_of_atoms": 0.75, "formation_energy_eV_per_atom": -0.806, "structure_is_by_analogy": true}, {"formula": "Nb", "share_of_atoms": 0.25}], "energy_above_that_mixture_meV_per_atom": 199}, "structure": {"cell": {"a": 3.545, "c": 6.161}, "sites": [["Zr", "2g", 0, 0, 0.2604], ["Nb", "1c", 0.5, 0.5, 0], ["Ge", "1d", 0.5, 0.5, 0.5]], "relaxed_in": "r²SCAN", "before_relaxation": {"source": "a guess, made by putting other elements into a known structure and scaling its cell", "space_group": "P4/mmm", "cell": {"a": 3.484, "c": 6.35}, "sites": [["Zr", "2g", 0, 0, 0.2255], ["Nb", "1c", 0.5, 0.5, 0], ["Ge", "1d", 0.5, 0.5, 0.5]]}}, "notes_on_the_results": {"notes": ["DFT reaches this structure both by itself and after a learned potential has taken the relaxation's first steps. No distortion of lower symmetry was looked for, except any that an order of spins or orbitals brings, so the crystal may be unstable against one.", "No lower state came from starting with parallel or opposed spins."]}, "run_times": {"relaxation_and_ground_state": ["The learned potential PET-MAD, first guess at the structure, which DFT may not use (4 atoms): 9 s on 4 vCPUs (AMD EPYC).", "r²SCAN single point, 12 runs: from 4 s (4 atoms, 128 k-points, spin-polarised) to 16 s (8 atoms, 250 k-points, spin-polarised, light settings) on 4 vCPUs (AMD EPYC), summing to 1.7 min.", "r²SCAN relaxation, 2 runs (4 atoms): 5 s (192 k-points, 6 steps) and 11 s (486 k-points, 5 steps) on 4 vCPUs (AMD EPYC).", "r²SCAN relaxation (4 atoms, 2,704 k-points, 5 steps): 11 s on 16 vCPUs (AMD EPYC).", "r²SCAN single point with band energies (4 atoms, 576 k-points, bands at 270 k-points): 10 s on 4 vCPUs (AMD EPYC).", "Together these used 12 vCPU-minutes."]}}